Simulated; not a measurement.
{"formula": "CsBSe3", "space_group": "Cc", "property": "band gap", "method": {"name": "HSE06, without phonons or spin–orbit coupling, but for the values that name the coupling", "program": "dft", "known_error": "In our tests on 150 semiconductors to which it gave 1 to 4 eV, HSE06 missed the measured gap by 0.3 eV on average, and was up to about 1 eV too narrow in ionic ones."}, "notes": ["HSE06's band edges were sought on its k-mesh, at points where the ground state's bands lie at or near their edges, and where its own levels pointed to a narrower gap. So a place that symmetry doesn't fix is usually taken from those bands, and is only rough.", "Coordinates of k are in the reciprocal axes of the conventional cell."], "values": {"band_gap_eV": 2.64, "gap_type": "indirect", "valence_top_at": "near k = (0.06, 0, −0.16)", "conduction_bottom_at": "near k = (0.14, 0, 0.35)", "least_direct_gap_eV": 2.77, "least_direct_gap_at": "near k = (0.06, 0, 0.28)", "band_gap_with_spin_orbit_eV": 2.61}, "structure": {"cell": {"a": 7.68, "b": 12.791, "c": 6.173, "beta": 110}, "sites": [["Cs", "4a", 0, 0.1703, 0], ["B", "4a", 0.0524, 0.4807, 0.616], ["Se", "4a", 0.2083, 0.444, 0.9482], ["Se", "4a", 0.3165, 0.0693, 0.5933], ["Se", "4a", 0.4606, 0.1569, 0.9491]], "relaxed_in": "r²SCAN+rVV10", "starting_structure": "a calculated one from the Alexandria database"}, "ground_state": {"method": "r²SCAN+rVV10", "program": "dft", "energy_above_hull_meV_per_atom": 6, "band_gap_eV": 1.95, "magnetic_order": "none"}, "notes_on_the_results": {"notes": ["The gap with spin–orbit coupling is HSE06's, less the 0.03 eV that the coupling takes from the gap in r²SCAN on this structure.", "The remaining notes are on the crystal's structure and ground state.", "The crystal lies 6 meV per atom above another structure of this formula, a measured one (COD 1511083) in space group P2_1/c."]}, "run_times": {"this_property": ["HSE06 single point with band energies (10 atoms, 30 k-points, bands at 9 k-points): 42 s on 16 vCPUs (Intel Xeon).", "r²SCAN single point, 2 runs (10 atoms): 11 s (30 k-points) and 36 s (150 k-points) on 4 vCPUs (Intel Xeon).", "r²SCAN single point with band energies, 4 runs (10 atoms, 30 k-points): from 16 s (bands at 10 k-points) to 33 s (bands at 66 k-points) on 4 vCPUs (Intel Xeon), summing to 92 s.", "r²SCAN+SOC single point with band energies (10 atoms, 30 k-points, with a search for the band edges over many further k-points): 1.8 min on 16 vCPUs (Intel Xeon).", "Together these used 50 vCPU-minutes.", "Of these, the runs added for a study of the band edges with spin–orbit coupling (methods run: r²SCAN, r²SCAN+SOC) used 38 vCPU-minutes.", "A calculation may also rest on runs that weren't added for it."]}}